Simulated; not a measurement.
{"formula": "Cs2Au2SeS", "space_group": "Amm2", "property": "electric field gradients and quadrupole couplings", "method": {"name": "r²SCAN+rVV10", "program": "dft", "known_error": "These runs use's own PAW data, which differ from the ground state's."}, "notes": ["The gradients are for atoms at rest. Vzz is the tensor's principal value of largest size. A coupling is the size of eQVzz/h, for the isotope's tabulated quadrupole moment Q (Stone, IAEA, INDC(NDS)-0833, 2021). A site's number counts its element's sites in the structure's order.", "Spin–orbit coupling is left out, which can move the gradients at and beside Au. In our tests it moved some heavy elements' by next to nothing, and Bi's in Bi₂Se₃ by over half.", "The remaining notes are on the crystal's structure and ground state.", "The gap in r²SCAN+rVV10 is typically 20 to 30% too narrow, by our tests.", "With spin–orbit coupling a gap in r²SCAN+rVV10 is usually too narrow, so it needn't be nearer the real one than the gap without."], "caution": "Some of these results are doubtful; see the notes after them.", "structure": {"cell": {"a": 6.732, "b": 7.015, "c": 8.53}, "sites": [["Cs", "2a", 0, 0, 0], ["Cs", "2b", 0.5, 0, 0.2503], ["Au", "4c", 0.257, 0, 0.6315], ["Se", "2a", 0, 0, 0.4307], ["S", "2b", 0.5, 0, 0.8241]], "relaxed_in": "r²SCAN+rVV10", "starting_structure": "a calculated one from the Open Quantum Materials Database"}, "values": {"sites": {"Cs1": {"Vzz_1e21_V_per_m2": -10.9, "asymmetry": 0.67, "isotope": "133Cs", "quadrupole_coupling_size_MHz": 0.904, "highest_NQR_line_MHz": 0.185}, "Cs2": {"Vzz_1e21_V_per_m2": -9.59, "asymmetry": 0.82, "isotope": "133Cs", "quadrupole_coupling_size_MHz": 0.795, "highest_NQR_line_MHz": 0.158}, "Au": {"Vzz_1e21_V_per_m2": -52.9, "asymmetry": 0.12, "Vzz_axis": "along its bonds to S and Se", "isotope": "197Au", "quadrupole_coupling_size_MHz": 700, "highest_NQR_line_MHz": 351}, "Se": {"Vzz_1e21_V_per_m2": -26.9, "asymmetry": 0.18}, "S": {"Vzz_1e21_V_per_m2": -12.2, "asymmetry": 0.17, "isotope": "33S", "quadrupole_coupling_size_MHz": 20.5, "highest_NQR_line_MHz": 10.3}}}, "ground_state": {"method": "r²SCAN+rVV10", "program": "dft", "energy_above_hull_meV_per_atom": 1, "magnetic_order": "none"}, "notes_on_the_results": {"notes": ["Among the atoms of Au, Vzz lies along 2 different directions.", "By Löwdin's projections in the DFT code, Au's d orbitals hold 9.66 electrons, and dxy + dx²−y² − (dxz + dyz)/2 − dz² is +0.23, with z along the axis of Vzz. These counts move charge from anions to cations, so they compare only between sites with like neighbours, and to about 0.03 electron. A positive imbalance makes Vzz more positive, but uneven p orbitals, which aren't counted, often outweigh it.", "The gradient at Au is less sure than the known error says. Those of linear gold(I) were 11 to 38% too small, and those of square-planar gold(III) up to 1.9 mm/s off, most of all where the measured one is near zero.", "Where the asymmetry is near 1, Vzz's sign and axis say little."]}, "run_times": {"this_property": ["r²SCAN+rVV10 single point with electric field gradients (6 atoms, 192 k-points): 42 s on 4 vCPUs (Intel Xeon).", "r²SCAN+rVV10 single point (6 atoms, 192 k-points): 32 s on 4 vCPUs (Intel Xeon).", "Together these used 4.9 vCPU-minutes."]}}